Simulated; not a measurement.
{"material": "amorphous Hf₄₄Y₃₅Ti₂₁ oxide", "nominal_atomic_percent": {"Hf": 15.58, "O": 64.6, "Ti": 7.43, "Y": 12.39}, "how_its_cells_were_made": "The learned potential PET-MAD-S 1.6 cooled 6 melts of about 98 atoms (starting temperature 3900 to 4500 K) at 86 to 99 K/ps, with its pressure corrected to DFT's, to 45% of their starting temperature, and then to 300 K in a few ps. VASP, in r²SCAN+rVV10 without spin, then relaxed each glass's atoms and volume at 0 K. Springs kept the hot anions from pairing. So fast a quench leaves more disorder than a real glass has, and the composition may really crystallise or unmix.", "cell": "Number 1 of 6. One cell's values scatter about the glass's.", "atoms_in_the_cell": {"Hf": 15, "O": 62, "Ti": 7, "Y": 12}, "structure": {"method": "A learned potential's quench, last relaxed in r²SCAN+rVV10 by our DFT code.", "cubic_cell_side_angstrom": 10.694, "positions_angstrom": {"Hf": [[9.27, 7.88, 8.63], [3.55, 1.93, 2.85], [3.81, 2.74, 9.26], [10.65, 2.0, 9.28], [1.19, 7.35, 6.37], [1.25, 0.13, 1.55], [10.48, 5.37, 3.51], [8.4, 6.37, 6.02], [3.14, 6.41, 8.95], [6.1, 4.98, 7.99], [5.14, 7.15, 4.97], [10.65, 7.37, 0.97], [6.03, 7.46, 10.15], [1.46, 9.32, 9.14], [4.95, 2.06, 5.83]], "O": [[3.01, 10.45, 2.67], [5.0, 8.77, 6.01], [8.69, 1.82, 8.35], [7.1, 0.49, 10.12], [10.3, 7.11, 4.82], [0.13, 1.73, 5.77], [6.09, 3.16, 9.02], [9.8, 6.35, 9.9], [4.06, 4.6, 8.41], [7.24, 7.27, 4.29], [2.55, 8.15, 7.85], [0.07, 3.55, 7.67], [4.98, 8.41, 3.26], [6.49, 3.31, 6.26], [4.88, 5.63, 3.57], [7.99, 8.05, 7.05], [9.08, 8.52, 1.89], [6.68, 9.88, 1.55], [8.15, 4.95, 7.51], [1.65, 5.19, 9.8], [1.0, 8.78, 2.07], [10.38, 3.57, 2.56], [7.7, 9.78, 3.85], [10.15, 6.41, 7.32], [5.15, 6.88, 8.41], [9.39, 6.03, 1.92], [1.8, 7.64, 10.32], [10.31, 8.95, 10.09], [3.09, 4.0, 2.76], [6.54, 7.04, 1.42], [4.12, 6.55, 0.18], [1.27, 4.71, 4.77], [7.7, 8.5, 9.75], [8.24, 2.18, 4.3], [9.26, 10.24, 5.89], [1.84, 1.97, 1.83], [5.4, 0.34, 4.78], [10.19, 3.77, 10.22], [8.89, 4.77, 4.8], [6.78, 5.53, 9.91], [6.28, 5.87, 6.06], [10.53, 0.4, 3.06], [8.44, 1.49, 1.74], [6.97, 4.14, 1.99], [3.04, 1.51, 4.77], [0.09, 8.77, 7.55], [5.32, 2.67, 3.78], [4.79, 9.06, 10.61], [3.56, 2.1, 7.29], [3.81, 3.55, 0.4], [1.22, 6.05, 2.09], [0.81, 0.44, 8.14], [1.77, 5.72, 7.44], [2.98, 6.96, 5.04], [6.29, 0.82, 7.12], [4.98, 1.19, 1.58], [3.77, 4.06, 5.51], [2.37, 10.17, 10.69], [1.85, 2.5, 9.62], [4.78, 0.98, 9.46], [10.52, 0.79, 0.16], [1.28, 9.48, 5.36]], "Ti": [[6.83, 1.56, 8.67], [5.42, 0.07, 0.19], [0.2, 10.67, 6.38], [0.2, 5.11, 8.7], [6.83, 8.34, 2.68], [9.56, 1.98, 3.02], [3.07, 5.08, 4.27]], "Y": [[3.19, 8.34, 1.3], [8.41, 4.74, 0.5], [8.85, 2.99, 6.4], [6.98, 9.78, 5.96], [9.88, 9.15, 3.86], [8.69, 10.17, 0.49], [1.84, 3.08, 6.29], [1.6, 3.94, 0.93], [3.48, 9.88, 4.72], [5.04, 4.96, 1.42], [6.71, 4.32, 4.15], [6.69, 0.95, 3.04]]}}, "density": {"method": "The volume that VASP's r²SCAN+rVV10 gave after the learned potential's quench.", "known_error": "It was 4% from the measured density (root mean square) in 45 oxide glasses and dense films.", "g_per_cm3": 6.88}, "thermal_conductivity": {"method": "Calculated by the harmonic theory of Allen and Feldman, in r²SCAN+rVV10 without spin, by our plane-wave PAW DFT code. That relaxed the cell's atoms again at its volume, to 0.003 eV/Å, and found its force constants by perturbation theory, at 500 eV and Γ. They were interpolated to 4×4×4 wavevectors, with the long-ranged forces of the Born charges. A mode's diffusivity sums its couplings to the others by the heat flux, and we gave that sum's delta function a Gaussian's standard deviation of 1.2 meV, which is four spacings of the lower half of the modes. The modes have Bose–Einstein statistics, and the structure is frozen at every temperature. Anharmonicity, the long free paths of sound waves, any electrons' heat and a film's interfaces are left out.", "known_error": "It usually reads low, and it failed its check on films. For about 55 bulk oxide glasses at room temperature, it gave a median 0.8 of the measured value, and 0.65 to 1.1 for eight in ten. About a quarter of those were measured as diffusivities, which we multiplied by our own heat capacities. For 19 oxide and nitride films the median was 0.8 too, but that range was 0.5 to 1.6, and it predicted the changes between one laboratory's films no better than assuming none. In–Zn and In–Ga–Zn oxides read 0.45 to 0.75, and no oxide of Hf or Zr could be checked. Other temperatures are nearly unchecked, and the cold values can be much lower still, as Si₃N₄'s was at 100 K.", "at_300_k_w_per_m_k": 0.838, "along_x_y_and_z_at_300_k_w_per_m_k": [0.844, 0.84, 0.828], "by_temperature_w_per_m_k": {"100 K": 0.404, "150 K": 0.569, "200 K": 0.69, "250 K": 0.776, "300 K": 0.838, "400 K": 0.913, "500 K": 0.955, "600 K": 0.98}}, "dielectric_response": {"method": "Perturbation theory in r²SCAN+rVV10 by our DFT code, on a shifted 2×2×2 mesh, with the ions' part from the harmonic modes at Γ. One soft mode can dominate that part in a cell.", "known_error": "These weren't themselves checked against measurements. In 356 oxide cells both constants were a median 2% above those of a method in VASP, whose static constant erred by about 25% against measured oxides. That one was 1.6 to 1.8 times too high for five of nine films with much La or Zr, and only 0.4 to 0.6 of the four highest measured constants, those of Nb₂O₅, SrTa₂O₆, LaLuO₃ and a bismuth borate.", "electronic_dielectric_constant": 4.32, "static_dielectric_constant": 19.0, "mean_born_charges_e": {"Hf": 4.96, "O": -2.46, "Ti": 4.48, "Y": 3.89}}, "run_times": ["r²SCAN+rVV10 relaxation, perturbation theory with a field and Allen–Feldman sums in our DFT code (96 atoms): 631 s on 16 vCPUs (AMD EPYC)."]}